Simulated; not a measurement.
{"formula": "BaMgF4", "space_group": "Cmc2_1", "property": "the elastic constants, and the bulk, shear and Young's moduli", "method": {"name": "small strains, starting from the crystal as relaxed in PBE", "program": "our DFT code", "run_in": "PBE", "as_run": ["Our DFT code strained the relaxed crystal, in PBE."], "by_quantity": ["bulk modulus: PBE, Hill's mean"], "in_general": "The cell is strained slightly along each independent direction, its atoms are relaxed, and the elastic constants are read from the stresses, in the ground state's own method and magnetic order. The moduli are Hill's means for a dense polycrystal at 0 K. They say how a perfect crystal gives at first, and nothing of when it yields or breaks. Our DFT code, VASP or ABINIT gives the forces and stresses, and our own scripts fit the constants to them. Outside our DFT code they also relax the atoms, and they correct VASP's stress for its cutoff."}, "notes": ["Our DFT code strained the relaxed crystal, in PBE."], "structure": {"cell": {"a": 4.146, "b": 14.912, "c": 5.914}, "sites": [["Ba", "4a", 0, 0.1516, 0], ["Mg", "4a", 0, 0.4166, 0.0436], ["F", "4a", 0, 0.0794, 0.5592], ["F", "4a", 0, 0.304, 0.232], ["F", "4a", 0, 0.3392, 0.7733], ["F", "4a", 0, 0.4718, 0.3625]], "relaxed_in": "PBE", "starting_structure": "a measured one from the Crystallography Open Database"}, "values": {"bulk_modulus_in_GPa": 57, "shear_modulus_in_GPa": 28, "Young's_modulus_in_GPa": 73}, "notes_on_the_results": {"notes": ["Elastic constants in GPa (atoms relaxed under strains of about 1%, x along a and y in the plane of a and b): C₁₁ = 125, C₁₂ = 33.6, C₁₃ = 61.5, C₂₂ = 72.5, C₂₃ = 30.6, C₃₃ = 92.2, C₄₄ = 18.8, C₅₅ = 49.0, C₆₆ = 28.2.", "A polycrystal, by Hill's mean: bulk modulus 57.1 GPa, shear modulus 28.3 GPa, Young's modulus 72.8 GPa, Poisson's ratio 0.29."]}, "run_times": {"this_calculation": ["Our DFT code, PBE relaxation in a fixed cell for the elastic constants, 6 runs (12 atoms, 135 k-points): from 13 s to 36 s (both of those: 6 steps) on 16 vCPUs, summing to 2.2 min.", "Our DFT code, PBE relaxation in a fixed cell for the elastic constants (12 atoms, 135 k-points, 3 steps): 13 s on 4 vCPUs (AMD EPYC).", "Together these used 36 vCPU-minutes."]}}